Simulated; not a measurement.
{"formula": "CuSO4·5H2O", "space_group": "P-1", "property": "refractive index and optical absorption", "method": {"name": "r²SCAN+rVV10 by independent particles, moved to HSE06's gap, without excitons, local fields, phonons or spin–orbit coupling", "program": "dft", "known_error": "We have no test on magnets, and in our tests on 54 other crystals with direct gaps over 1.2 eV, it missed the refractive index measured below the gap by 3% on average."}, "notes": ["The onsets share the error of HSE06's gap. In our tests on nine magnetic oxides of copper, HSE06's gap was always wider than the measured one, by 1.4 eV on average.", "Coordinates of k are in the reciprocal axes of the conventional cell.", "The remaining notes are on the crystal's structure and ground state.", "Without a U, the gap in r²SCAN+rVV10 of a compound with moments on an open d shell can be several times too narrow.", "r²SCAN+rVV10 can choose the wrong magnetic order, or give one to a crystal that really has none."], "caution": "Some of these results are doubtful; see the notes after them.", "values": {"refractive_index_at_long_wavelengths": 1.52, "electronic_permittivity": 2.3, "refractive_index_at_589_nm": 1.52, "refractive_index_at_589_nm_by_polarisation": {"at 19° from c": 1.51, "at 30° from a": 1.53, "at 12° from b": 1.53}, "birefringence_at_long_wavelengths": 0.021, "birefringence_at_589_nm": 0.022, "abbe_number": 87, "onset_of_direct_absorption_at_1_per_μm_eV": 4.58, "onset_above_band_gap_eV": 0.01, "onset_of_direct_absorption_at_10_per_μm_eV": 6.91, "direct_absorption_at_589_nm_per_μm": 0, "efficiency_of_an_ideal_solar_cell_0.5_μm_thick_by_direct_absorption_percent": 0.0}, "measured": ["Measured: refractive index 1.5141 (at 589 nm).", "Measured: refractive index 1.54 (chalcanthite, at 589 nm, single listed value).", "Measured: refractive index 1.54 (chalcanthite, at 589 nm, single value).", "Measured: size of the birefringence 0.029 (chalcanthite, single crystal, at 589 nm).", "Measured: size of the birefringence 0.03 (chalcanthite, at 589 nm)."], "structure": {"cell": {"a": 5.948, "b": 6.005, "c": 10.464, "alpha": 77.25, "beta": 82.44, "gamma": 72.66}, "sites": [["Cu", "1a", 0, 0, 0], ["Cu", "1g", 0, 0.5, 0.5], ["H", "2i", 0.0791, 0.1905, 0.7055], ["H", "2i", 0.1222, 0.3093, 0.0946], ["H", "2i", 0.1601, 0.6358, 0.8835], ["H", "2i", 0.2237, 0.788, 0.5136], ["H", "2i", 0.2401, 0.6039, 0.6489], ["H", "2i", 0.2988, 0.9026, 0.3063], ["H", "2i", 0.3293, 0.1703, 0.6247], ["H", "2i", 0.333, 0.0975, 0.3737], ["H", "2i", 0.3391, 0.1824, 0.8736], ["H", "2i", 0.4267, 0.8942, 0.8896], ["S", "2i", 0.3812, 0.5109, 0.216], ["O", "2i", 0.0165, 0.7329, 0.9242], ["O", "2i", 0.1572, 0.2052, 0.6173], ["O", "2i", 0.1356, 0.6928, 0.5789], ["O", "2i", 0.2106, 0.7491, 0.1873], ["O", "2i", 0.291, 0.0345, 0.8967], ["O", "2i", 0.3388, 0.3949, 0.3531], ["O", "2i", 0.3662, 0.3616, 0.1237], ["O", "2i", 0.37, 0.9248, 0.3797], ["O", "2i", 0.3747, 0.4585, 0.8008]], "relaxed_in": "r²SCAN+rVV10", "starting_structure": "a measured one from the Crystallography Open Database"}, "ground_state": {"method": "r²SCAN+rVV10", "program": "dft", "energy_above_hull_meV_per_atom": 0, "magnetic_order": "ferromagnetic", "kind_of_order_is_decided_in_this_method": false}, "notes_on_the_results": {"notes": ["Every transition is moved up by 2.97 eV, which makes the least direct gap 4.58 eV, as in HSE06. That is also its band gap, to within 0.02 eV.", "The transition across r²SCAN+rVV10's least direct gap, at the zone-boundary point k = (0, 0.5, 0.5), is forbidden or nearly so: its Kane energy 2|p|²/m is under 0.01 eV. No transition at that point up to 3.0 eV higher has a mean Kane energy of 1 eV.", "Some polarisation reaches 1 per μm at 4.58 eV, but from 4.96 to 5.46 eV none does, and only at 5.97 eV do they all. The first polarisation lies at 46° from a and the last at 48° from a, 84° apart. In between, the strongest absorption falls back to 0.00 per μm, at 5.31 eV.", "Up to 12 eV, the mean ε₂, smoothed, has peaks of 0.26 at 6.1 eV, 0.34 at 7.0 eV and 0.72 at 10.0 eV.", "The shift exceeds the gap that it corrects, so the strength of the absorption near the edge is uncertain. Where that absorption is strong, the index is uncertain too, even at long wavelengths. In a magnet one shift for all transitions is crude, and those within an ion's own shell, which colour many such crystals, are missing. Local fields would lower the index and the absorption most for light polarised perpendicular to its chains.", "A weaker band lies below the main absorption, and the onset at 1 per μm may be either's.", "The remaining notes are on the crystal's structure and ground state.", "Its volume ends 5% smaller than in the measured structure from which it began. The calculation leaves out thermal and zero-point expansion.", "Learned potentials relaxed some other structures of this formula and put them higher, and DFT didn't calculate them, so one may still be lower.", "The magnetic order is undecided, since the lowest states are too close to rank with confidence."]}, "run_times": {"this_property": ["HSE06 single point with band energies (42 atoms, 24 k-points, bands at 5 k-points, spin-polarised): 77 s on 16 vCPUs (AMD EPYC).", "r²SCAN+rVV10 single point with independent-particle optics, 2 runs (42 atoms, 120 k-points, spin-polarised): 88 s (1 k-point for the optics, 53 empty bands) and 20 min (92 empty bands) on 16 vCPUs (AMD EPYC).", "Together these used 6.0 vCPU-hours."]}}